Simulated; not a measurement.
{"material": "amorphous WO₃", "defect": "P in place of O", "method": "These results are calculated by density functional theory, in the hybrid HSE06 unless a key names another functional. The film is modelled by 6 periodic cells, with no surface, which were chosen from 7 for a low energy and a wide gap. First the learned potential PET-MAD-S 1.6 quenched them from the melt at about 70 K/ps, with springs to keep hot anions from pairing. r²SCAN then aged each by keeping whichever of over 100 local disturbances lowered it, and r²SCAN+rVV10 relaxed it to zero stress. Plain r²SCAN then relaxed its atoms once more. Each site is a random O atom of a cell. The film only relaxes about the defect, and isn't melted or annealed with it, so an impurity that was there during growth may be bonded otherwise. Our plane-wave PAW DFT code relaxed each charge at fixed volume and spin, first in r²SCAN (500 eV) from distorted starts and from the neighbouring charges' structures, and then in HSE06 (450 eV) from the best of those, at Γ. Spin–orbit coupling and zero-point motion are left out. Charged cells have Kumagai and Oba's correction, and vertical levels that of Gake et al., both in our own code, with the film's dielectric constants from perturbation theory in r²SCAN, at Γ in one to three of its cells.", "known_error": "In our tests, mostly on vacancies, H and main-group guests in oxides and nitrides, a site's thermodynamic level in HSE06 moved by 0.05 eV in VASP at the same structures (root mean square), by 0.2 in a cell four times as large, and by 0.2 with 60% more starts, which moved a mean of six sites by 0.1. Most hardly moved, and a few by 1 eV or more. Those starts moved HSE06's vertical levels by 0.4 eV, and formation energies in both HSE06 and r²SCAN by 0.2, apart from two sites in Si₃N₄. Where we compared them, HSE06's gaps of such cells lay from about 1.5 eV under measured ones (SiO₂ and AlN) to about 1 over (Nb₂O₅), so whether a level near an edge is in a real film's gap isn't settled.", "check_against_measurements": "In HSE06, eleven vertical levels in amorphous oxides were 0.9 eV from measured absorption, photoemission and detrapping energies (root mean square), which misses our bar of 0.6, though an absorption also has the attraction that these leave out. The error in a change was 1.2 eV, against 2.1 for predicting none. HSE06's thermodynamic levels in two silicate glasses failed against redox potentials in melts: under 80% of pairs were in order, and changes were worse than predicting none. A melt compensates each charge and these cells don't, and the errors follow the defect's charge, by about 1 eV for each unit.", "definitions": "A level is the Fermi level at which two relaxed charges are equal in energy, whatever barrier lies between them. A vertical level keeps the atoms of its first charge, and has no attraction between electron and hole. Each method's edges are its own highest filled and lowest empty levels of the same cell with nothing added. They can be tail states, and they and the film's own traps can lie on the miscoordinated atoms that a fast quench leaves. U is the level at which a charge gains an electron less that at which it loses one. It is given only at sites where every carrier is on or beside the defect, so its mean needn't be the difference of the mean levels. A carrier counts as spread if under about half of it lies in a sphere of 15 atoms' volume. So small a cell can't hold a shallow, hydrogen-like state. A state with no unpaired electron is spin-restricted. Each method has its own state of each charge, which is the lowest that it found, except that one with a spread carrier has to be 0.7 eV lower to count, and one with a carrier trapped elsewhere 0.5 eV. Charges that weren't tried can be lower, as the film itself can trap further carriers. A bond is any contact within 0.45 Å of the covalent radii's sum that no third atom bridges at over 80°. Formation energies have the Fermi level at the method's own valence edge, and exchange atoms with black P and O₂ molecules. They leave out what the glass itself gained, where undoing the defect shows a gain. An atom's spin or share is that in its Voronoi cell.", "charges_tried": ["+1", "0", "−1"], "site": "6 of 6", "place_angstrom": [3.85, 9.32, 8.99], "bonds_of_the_O_that_was_there_in_r2scan": "W at 1.85, W at 1.96 Å", "the_host_cells_atoms_by_number_of_bonds_in_r2scan": {"O": {"1": 21, "2": 57, "3": 3}, "W": {"4": 4, "5": 10, "6": 13}}, "structure_before_relaxing_made_from_the_r2scan_host": {"lattice_angstrom": [[12.818, -0.626, 0.386], [-0.634, 13.418, -0.146], [0.397, -0.143, 13.068]], "positions_angstrom": {"O1": [1.51, 5.16, 4.54], "O2": [4.55, 10.48, 3.05], "O3": [9.74, 9.79, 2.03], "O4": [10.99, 12.22, 1.37], "O5": [0.11, 6.34, 6.6], "O6": [12.67, 10.28, 1.4], "O7": [3.08, 13.55, 7.87], "O8": [0.74, 8.16, 2.77], "O9": [7.07, 10.0, 2.17], "O10": [9.64, 12.09, 12.38], "O11": [1.46, 9.26, 10.87], "O12": [0.06, 8.62, 5.39], "O13": [5.07, 10.85, 0.42], "O14": [7.03, 4.53, 1.47], "O15": [9.37, 3.43, 2.21], "O16": [4.3, 1.3, 5.7], "O17": [1.73, 8.74, 7.62], "O18": [1.25, 0.39, 7.02], "O19": [3.68, 3.66, 4.48], "O20": [5.0, 13.12, 2.47], "O21": [11.99, 0.79, 12.95], "O22": [4.02, 8.7, 11.58], "O23": [7.78, 6.25, 3.57], "O24": [12.68, 12.21, 3.57], "O25": [4.4, 11.35, 11.08], "O26": [12.05, 1.22, 8.35], "O27": [1.98, 10.83, 3.9], "O28": [2.11, 11.34, 6.67], "O29": [3.83, 9.26, 5.94], "O30": [6.47, 2.17, 0.2], "O31": [-1.19, 9.17, 7.66], "O32": [0.16, 3.59, 6.24], "O33": [1.64, 0.34, 9.79], "O34": [12.13, 8.07, 13.01], "O35": [10.97, 7.43, 2.47], "O36": [5.68, 8.25, 3.86], "O37": [4.65, 11.35, 7.49], "O38": [1.65, 1.95, 4.9], "O39": [4.26, 2.11, 2.54], "O40": [10.07, 9.41, 12.48], "O41": [11.84, 9.55, 3.78], "O42": [2.25, 11.33, 9.26], "O43": [6.48, 0.33, 7.08], "O44": [8.61, 3.79, -0.59], "O45": [3.12, 0.14, 3.64], "O46": [8.27, 9.63, 4.52], "O47": [7.62, 7.46, 6.26], "O48": [11.5, 10.67, 6.2], "O49": [10.76, 1.0, 2.56], "O50": [3.88, 8.53, 1.45], "O51": [2.83, 11.77, 1.5], "O52": [11.77, -0.79, 10.61], "O53": [11.85, 0.47, 5.69], "O54": [2.2, 6.17, 1.03], "O55": [5.01, 5.5, 3.34], "O56": [4.21, 12.28, 4.95], "O57": [10.28, 10.19, 9.89], "O58": [10.66, 4.45, 6.4], "O59": [8.38, 12.39, 1.83], "O60": [3.65, 6.07, 6.01], "O61": [10.01, 11.61, 3.8], "O62": [8.9, 14.14, 9.65], "O63": [2.97, 7.12, 3.47], "O64": [6.19, 7.43, 1.42], "O65": [2.41, 10.97, 12.31], "O66": [12.0, 5.85, 4.47], "O67": [-0.27, 11.7, 8.21], "O68": [11.75, 3.27, 4.19], "O69": [9.22, 2.01, 4.72], "O70": [12.84, 6.61, 9.52], "O71": [7.07, 1.95, 2.59], "O72": [10.3, 7.69, 5.16], "O73": [7.84, -1.38, 4.37], "O74": [8.83, 7.29, 0.8], "O75": [4.69, 13.44, 13.09], "O76": [9.98, 12.03, 7.99], "O77": [1.44, 8.76, 0.42], "O78": [9.42, 1.2, 13.67], "O79": [9.31, 9.51, 7.31], "O80": [12.42, 10.51, 11.88], "W81": [10.42, 0.08, 0.76], "W82": [8.84, 8.55, 5.81], "W83": [10.17, 8.3, 1.12], "W84": [11.03, 10.37, 7.79], "W85": [3.24, 5.53, 4.47], "W86": [8.04, 2.96, 0.77], "W87": [10.68, 10.76, 11.52], "W88": [5.53, 9.05, 2.37], "W89": [1.42, 12.69, 8.39], "W90": [2.29, 7.68, 1.8], "W91": [10.35, 13.43, 9.11], "W92": [3.25, 9.88, 10.64], "W93": [4.38, 12.97, 6.67], "W94": [8.23, 11.22, 3.16], "W95": [5.67, 1.24, 1.8], "W96": [0.79, 9.82, 12.6], "W97": [4.19, 11.71, 12.94], "W98": [12.21, 4.47, 5.7], "W99": [10.27, 2.46, 3.47], "W100": [3.35, 1.84, 4.35], "W101": [12.07, 7.75, 4.24], "W102": [3.25, 11.8, 3.35], "W103": [0.23, 1.73, 6.3], "W104": [11.56, 11.19, 2.84], "W105": [6.52, 5.95, 2.47], "W106": [3.18, 10.04, 7.29], "W107": [0.15, 7.91, 7.59], "P108": [3.85, 9.32, 8.99]}}, "gap_in_hse06_ev": 3.77, "gap_in_r2scan_ev": 2.73, "levels": [{"charges": "+1/0", "above_valence_edge_in_hse06_ev": 3.17, "below_conduction_edge_in_hse06_ev": 0.59, "above_valence_edge_in_r2scan_ev": 2.42, "notes_on_hse06": ["Here a carrier lies mainly on the film's atoms beyond the defect's first neighbours at charge 0, in a trap that the film has anyway or that the defect made."]}, {"charges": "0/−1", "above_valence_edge_in_hse06_ev": 3.59, "below_conduction_edge_in_hse06_ev": 0.18, "above_valence_edge_in_r2scan_ev": 2.64, "notes_on_hse06": ["Here a carrier lies mainly on the film's atoms beyond the defect's first neighbours at charge 0, in a trap that the film has anyway or that the defect made."]}], "vertical_levels": [{"from_charge": "−1", "to_charge": "0", "above_valence_edge_in_hse06_ev": 1.68, "below_conduction_edge_in_hse06_ev": 2.09}], "states_in_hse06": [{"charge": "+1", "unpaired_electrons": 0, "carriers": "on or beside the defect", "lowest_of_the_charges_tried_at_fermi_levels": "below 3.17 eV", "formation_energy_in_r2scan_ev": 2.36, "correction_included_in_hse06_ev": 0.1, "bonds_of_the_added_P": "O at 1.70, W at 2.56 Å", "new_bonds_between_anions": ["O22–P108 at 1.70 Å"], "other_minima": [{"uncorrected_energy_over_this_in_hse06_ev": 0.11, "unpaired_electrons": 0}], "unpaired_electrons_tried_in_either_method": [0, 2], "starts": {"HSE06": 2, "r²SCAN": 15}, "largest_force_ev_per_angstrom": 0.019, "relaxed_positions_of_atoms_that_moved_over_0.15_angstrom": {"O11": [1.26, 9.39, 10.94], "O17": [1.92, 8.62, 7.58], "O18": [1.27, 0.4, 6.85], "O22": [3.41, 8.53, 10.08], "O26": [12.06, 1.06, 8.23], "O29": [3.86, 9.2, 5.64], "O31": [-1.05, 9.12, 7.71], "O33": [1.64, 0.31, 9.57], "O37": [4.7, 11.22, 7.32], "O48": [11.33, 10.56, 6.23], "O53": [11.8, 0.65, 5.51], "O58": [10.65, 4.6, 6.3], "O70": [13.01, 6.56, 9.52], "O79": [9.33, 9.32, 7.44], "O80": [12.35, 10.57, 12.0], "W89": [1.32, 12.79, 8.07], "W92": [2.91, 10.32, 10.47], "W103": [0.16, 1.83, 6.18], "W106": [3.22, 9.9, 7.03], "P108": [4.59, 9.26, 9.09]}}, {"charge": "0", "unpaired_electrons": 1, "carriers": "some trapped elsewhere in the film", "lowest_of_the_charges_tried_at_fermi_levels": "above 3.17 eV and below 3.59 eV", "formation_energy_in_r2scan_ev": 4.78, "bonds_of_the_added_P": "O at 1.70, W at 2.57 Å", "new_bonds_between_anions": ["O22–P108 at 1.70 Å"], "atoms_with_most_spin": [{"atom": "W89", "spin": 0.49, "from_the_added_atom_angstrom": 4.9, "bonds": "O at 1.68, O at 1.92, O at 1.95, O at 1.99, O at 2.05, O at 2.17 Å"}, {"atom": "W84", "spin": 0.16, "from_the_added_atom_angstrom": 6.6, "bonds": "O at 1.68, O at 1.84, O at 1.96, O at 2.00, O at 2.00, O at 2.19 Å"}], "other_minima": [{"uncorrected_energy_over_this_in_hse06_ev": 0.79, "unpaired_electrons": 1, "carriers": "on or beside the defect"}], "unpaired_electrons_tried_in_either_method": [1], "starts": {"HSE06": 3, "r²SCAN": 14}, "largest_force_ev_per_angstrom": 0.023, "relaxed_positions_of_atoms_that_moved_over_0.15_angstrom": {"O11": [1.27, 9.35, 10.94], "O17": [1.93, 8.66, 7.6], "O22": [3.42, 8.5, 10.05], "O26": [11.94, 1.07, 8.21], "O29": [3.8, 9.23, 5.62], "O31": [-1.02, 9.12, 7.74], "O37": [4.7, 11.25, 7.28], "O48": [11.36, 10.5, 6.22], "O53": [11.89, 0.56, 5.49], "O62": [8.79, 14.07, 9.51], "O70": [13.04, 6.57, 9.55], "O75": [4.84, 13.41, 13.1], "O76": [9.85, 11.89, 8.0], "O79": [9.31, 9.3, 7.44], "W89": [1.33, 12.78, 8.16], "W91": [10.23, 13.33, 9.03], "W92": [2.94, 10.29, 10.47], "W106": [3.23, 9.96, 7.02], "W107": [0.29, 7.87, 7.63], "P108": [4.61, 9.24, 9.08]}}, {"charge": "−1", "unpaired_electrons": 0, "lowest_of_the_charges_tried_at_fermi_levels": "above 3.59 eV", "formation_energy_in_r2scan_ev": 7.42, "correction_included_in_hse06_ev": -0.05, "bonds_of_the_added_P": "W at 2.26, W at 2.44 Å", "other_minima": [{"uncorrected_energy_over_this_in_hse06_ev": -0.12, "unpaired_electrons": 2, "carriers": "some trapped elsewhere in the film"}], "unpaired_electrons_tried_in_either_method": [0, 2], "starts": {"HSE06": 2, "r²SCAN": 12}, "largest_force_ev_per_angstrom": 0.03, "relaxed_positions_of_atoms_that_moved_over_0.15_angstrom": {"O13": [5.06, 11.07, 0.32], "O17": [1.77, 8.82, 7.41], "O18": [1.29, 0.47, 7.19], "O22": [4.0, 8.94, 11.85], "O23": [7.71, 6.08, 3.58], "O25": [4.27, 11.48, 11.06], "O28": [2.27, 11.49, 6.71], "O33": [1.81, 0.17, 9.89], "O42": [2.34, 11.18, 9.22], "O49": [10.62, 1.03, 2.63], "O53": [11.89, 0.37, 5.81], "O54": [2.18, 6.3, 0.89], "O65": [2.21, 11.2, 12.48], "O69": [9.1, 2.13, 4.72], "O70": [13.09, 6.65, 9.47], "O71": [6.97, 2.06, 2.55], "O74": [8.95, 7.29, 0.67], "O75": [4.48, 13.57, 13.1], "O77": [1.46, 8.91, 0.48], "P108": [4.45, 8.74, 8.94]}}]}